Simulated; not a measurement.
{"formula": "TaNbPt2", "space_group": "Cmmm", "property": "electric field gradients and quadrupole couplings", "method": {"name": "r²SCAN", "program": "dft", "known_error": "These runs use's own PAW data, which differ from the ground state's."}, "notes": ["The gradients are for atoms at rest. Vzz is the tensor's principal value of largest size. A coupling is the size of eQVzz/h, for the isotope's tabulated quadrupole moment Q (Stone, IAEA, INDC(NDS)-0833, 2021).", "Spin–orbit coupling is left out, which can move the gradients at and beside Ta and Pt. In our tests it moved some heavy elements' by next to nothing, and Bi's in Bi₂Se₃ by over half.", "We haven't compared a gradient at Pt with measurement, so the known error doesn't cover it."], "caution": "Some of these results are doubtful; see the notes after them.", "values": {"sites": {"Ta": {"Vzz_1e21_V_per_m2": 4.24, "asymmetry": 0.79, "isotope": "181Ta", "quadrupole_coupling_size_MHz": 325, "highest_NQR_line_MHz": 64.9}, "Nb": {"Vzz_1e21_V_per_m2": -1.22, "asymmetry": 0.36, "isotope": "93Nb", "quadrupole_coupling_size_MHz": 9.42, "highest_NQR_line_MHz": 1.55}, "Pt": {"Vzz_1e21_V_per_m2": -16.2, "asymmetry": 0.01, "Vzz_axis": "along b"}}}, "structure": {"cell": {"a": 5.609, "b": 8.213, "c": 2.803}, "sites": [["Ta", "2a", 0, 0, 0], ["Nb", "2b", 0.5, 0, 0], ["Pt", "4f", 0.25, 0.25, 0.5]], "relaxed_in": "r²SCAN", "starting_structure": "a calculated one from the Alexandria database"}, "ground_state": {"method": "r²SCAN", "program": "dft", "energy_above_hull_meV_per_atom": 8, "magnetic_order": "none"}, "notes_on_the_results": {"notes": ["Among the atoms of Pt, Vzz lies along 2 different directions.", "By Löwdin's projections in the DFT code, Pt's d orbitals hold 8.82 electrons, and dxy + dx²−y² − (dxz + dyz)/2 − dz² is +0.02, with z along the axis of Vzz. These counts move charge from anions to cations, so they compare only between sites with like neighbours, and to about 0.03 electron. A positive imbalance makes Vzz more positive, but uneven p orbitals, which aren't counted, often outweigh it.", "The gradient at Pt is what is left of large parts that cancel.", "At Ta and Nb, a coarser mesh of k-points may change the gradient by up to a quarter, or by 0.04 × 10²¹ V/m² where it is small."]}, "run_times": {"this_property": ["r²SCAN single point with electric field gradients (4 atoms, 16,000 k-points): 4.8 min on 4 vCPUs (Intel Xeon).", "r²SCAN single point with electric field gradients on a coarser k-mesh as a check (4 atoms, 6,000 k-points): 53 s on 4 vCPUs (Intel Xeon).", "r²SCAN single point (4 atoms, 3,072 k-points): 34 s on 4 vCPUs (AMD EPYC).", "Together these used 25 vCPU-minutes."]}}